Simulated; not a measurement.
{"formula": "Ti4AgBi", "space_group": "Cmmm", "property": "electric field gradients and quadrupole couplings", "method": {"name": "r²SCAN", "program": "dft", "known_error": "In our tests on 74 crystals, none a known magnet or with a U, 83 quadrupole couplings lay typically 10% from the measured ones, but small ones can be far off, and in four salts with nearly degenerate d orbitals Fe's Mössbauer splittings were mostly 1.6 to 3 times too large."}, "notes": ["The gradients are for atoms at rest. Vzz is the tensor's principal value of largest size. A coupling is the size of eQVzz/h, for the isotope's tabulated quadrupole moment Q (Stone, IAEA, INDC(NDS)-0833, 2021, and for Bi arXiv:2503.19488). A site's number counts its element's sites in the structure's order. The gradients are calculated with harder PAW data than usual, which can change the gradients at elements other than Bi by about a tenth.", "Spin–orbit coupling is left out, which can move the gradients at and beside Bi. In our tests it moved some heavy elements' by next to nothing, and Bi's in Bi₂Se₃ by over half.", "The gradients are those of the magnetic state, whose order, uneven filling of the orbitals or slight distortion can give a site a gradient or an asymmetry that the structure's symmetry forbids. Where it makes a site's atoms differ, the largest is given. An NQR line leaves out the hyperfine field of that order, which would split it.", "The remaining notes are on the crystal's structure and ground state.", "r²SCAN can give a metal moments that are too large, or that the real one lacks, and can choose the wrong order."], "caution": "Some of these results are doubtful; see the notes after them.", "structure": {"cell": {"a": 4.8, "b": 9.945, "c": 4.653}, "sites": [["Ti", "4i", 0, 0.3252, 0], ["Ti", "4j", 0, 0.1743, 0.5], ["Ag", "2a", 0, 0, 0], ["Bi", "2c", 0.5, 0, 0.5]], "relaxed_in": "r²SCAN", "starting_structure": "a calculated one from the Alexandria database"}, "values": {"sites": {"Ti1": {"Vzz_1e21_V_per_m2": -1.46, "asymmetry": 0.59, "isotope": "49Ti", "quadrupole_coupling_size_MHz": 8.73, "highest_NQR_line_MHz": 1.8}, "Ti2": {"Vzz_1e21_V_per_m2": 2.85, "asymmetry": 0.04, "isotope": "49Ti", "quadrupole_coupling_size_MHz": 17.0, "highest_NQR_line_MHz": 3.65}, "Ag": {"Vzz_1e21_V_per_m2": -14.6, "asymmetry": 0.07}, "Bi": {"Vzz_1e21_V_per_m2": -15.7, "asymmetry": 0.02, "Vzz_axis": "along c", "isotope": "209Bi", "quadrupole_coupling_size_MHz": 160, "highest_NQR_line_MHz": 26.7}}}, "ground_state": {"method": "r²SCAN", "program": "dft", "energy_above_hull_meV_per_atom": 59, "magnetic_order": "antiferromagnetic"}, "notes_on_the_results": {"notes": ["By Löwdin's projections, Bi's p orbital along the axis of Vzz holds 1.36 electrons, and the two across it 1.29 each on average. These counts move charge from anions to cations, so they compare only between sites with like neighbours, and to about 0.03 electron. In our tests an imbalance of under 0.2 electron followed the gradient poorly.", "At Ti1, Ti2 and Ag, a coarser mesh of k-points may change the gradient by up to a quarter, or by 0.04 × 10²¹ V/m² where it is small.", "The remaining notes are on the crystal's structure and ground state.", "Against the structure on which the magnetic orders were first compared, the lowest one's relaxation strains the crystal by up to 3.1%."]}, "run_times": {"this_property": ["r²SCAN single point with electric field gradients, 2 runs (12 atoms, spin-polarised, 800 eV cutoff): 2.4 min (432 k-points) and 2.6 min (880 k-points) on 16 vCPUs (AMD EPYC).", "r²SCAN single point (12 atoms, 432 k-points, spin-polarised): 82 s on 16 vCPUs (AMD EPYC).", "Together these used 1.7 vCPU-hours."]}}